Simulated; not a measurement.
{"subject": "Diffusion of Cl along the coincidence interface of Ir(111) with TiN(001)", "series": ["Solutes and the host's own atoms diffusing along the coincidence interface of Ir(111) with TiN(001), in which the moving element changes", "Diffusion of Cl along interfaces of Ir (fcc), in which the liner or cap changes"], "method": "Plane-wave PAW r²SCAN, at a cutoff of 570 eV, with no spin–orbit coupling, zero-point energy, tunnelling or entropy. The periodic cell has 184 sites and one defect, 9.8 Å from its images. Its size is fixed, as are the atoms at its second interface, 13.5 Å away through the Ir and 8.8 Å on the other side. The perfect crystal's cell has 108 sites, and meshes that are about as dense. A learned potential proposed the defect's forms and the hops between them, some of several atoms at once, from 4.5 Å into the Ir, where heights are negative, to 1.0 Å beyond the interface. The guest wasn't tried on the sites of the TiN or inside that, where it may lie lower. An optimiser of ours then relaxed on r²SCAN's forces the forms that might be lowest, and the forms and saddles of the lowest routes, aiming at 0.03 eV/Å, on 4 k-points and with a Gaussian smearing of 0.25 eV. Those runs had no spin. It passed by those of the host's hops that the potential, corrected by the case's DFT results, put about 0.3 eV or more under their route's top. For some lesser hop it found only a path that stays under the route's top, and no saddle. Hops in which atoms pass from site to site in a ring round the cell were left out. Each relaxed hop was traced from end to end, in steps that move no atom by more than about 1 Å, so a short one may have no points but its ends and its top. No frequencies were calculated. Each energy is a single point on 25 k-points, with a search for lower electronic states, extrapolated from a smearing of 0.15 eV. There the program solves a few k-points and interpolates to the rest, and the search's trials take a coarser mesh. The other methods are such single points on r²SCAN's deciding structures, on 25 k-points, scaled to their own volume of Ir: PBEsol (480 eV, lengths × 0.9959) and RPBE (480 eV, lengths × 1.011). Lengths, charges and moments are r²SCAN's. A route is a chain of hops that carries Cl on without end, at least partly along the named direction, and its migration barrier is its highest point over that defect's lowest form. A guest and its vacancy or extra atom travel together, within about half the cell's width, so routes on which they part are left out. Each activation energy counts from the lowest state in its own cell, so where the interface binds the mover it can have a higher one than the crystal and still carry more. An activation energy adds the cost of forming that defect from the lowest state of Cl in the same cell, with the host's atoms taken from or given to the perfect crystal.", "known_errors": "In random cases without a gap, a second search, twice as hard and on another potential, changed the easiest direction's value by 0.03 eV on average (2% of the mean value), and by over 0.1 eV in 4 of 32, and the other direction's by 0.02 eV on average (1% of the mean value), and by over 0.1 eV in 3 of 32. In tests, mostly of metals' grain boundaries, a new search in a cell of about twice the area changed the easiest direction's value by 0.15 eV on average (8% of the mean value), and by over 0.1 eV in 7 of 12, and the other direction's by 0.13 eV on average (6% of the mean value), and by over 0.1 eV in 3 of 11. One ordered boundary or interface at 0 K isn't a real one, which is more disordered and has many routes.", "lab_check": "This sort missed its lab check, of activation energies along wires' interfaces. Differences between liners or caps were off by 0.39 eV, or 128% of their measured size. Real liners and caps are often amorphous, and ours are crystals.", "clean_interface": {"method": "r²SCAN", "surface_cells_of_wire_and_partner": [16, 11], "angle_between_their_shortest_lattice_vectors_deg": 4.3, "wire_strain_percent": 0, "partner_principal_strains_percent": [3.6, 0.3], "wire_thickness_A": 13.5, "partner_thickness_A": 8.8, "wire_atoms_in_a_full_layer": 16, "wire_atoms_added_at_the_interface": 0, "wires_outer_layers": [{"atoms": 16, "spacing_from_the_partners_first_layer_A": 2.41}], "pairs_across_the_interface": {"Ir-N": {"shortest_A": 2.13, "within_2.54_A": {"pairs_per_nm2": 3.9, "mean_A": 2.17}}, "Ir-Ti": {"shortest_A": 2.52, "within_3.61_A": {"pairs_per_nm2": 42.0, "mean_A": 2.97}}}, "work_of_separation_J_m2": 2.15, "work_of_parting_one_layer_within_the_wire_J_m2": 4.03, "found_by": "learned potentials' searches over translations and the number of the wire's atoms, with the lowest forms relaxed in r²SCAN. The orientation and termination were chosen, and the interface was kept sharp."}, "in_the_perfect_crystal": [{"defect": "Cl on a site", "searched": {"PET-MAD": {"starts": 5, "forms": 1}, "r²SCAN": {"forms": 1}}, "forms": [{"form": "A", "Cl": {"neighbours_A": {"Ir": [2.34, 2.34, 2.34]}, "next_atom_beyond_those_A": 2.84, "Voronoi_volume_A3": 14.7, "from_the_nearest_Ir_site_A": 0.6, "Bader_charge_e": -0.31}, "over_the_lowest_form_eV": {"r²SCAN": 0.0}}], "lowest_form_over_the_lowest_state_of_Cl_here_eV": {"r²SCAN": 0.2, "PBEsol": 0.0, "RPBE": 0.1}}, {"defect": "Cl in place of Ir, with one Ir vacancy", "searched": {"PET-MAD": {"starts": 26, "forms": 10, "paths": 221}, "r²SCAN": {"forms": 2, "paths": 1, "further_tops_looked_at": 5}}, "forms": [{"form": "A", "Cl": {"neighbours_A": {"Ir": [2.4, 2.4, 2.4, 2.4]}, "next_atom_beyond_those_A": 3.08, "Voronoi_volume_A3": 17.7, "from_the_nearest_Ir_site_A": 1.36, "Bader_charge_e": -0.37}, "emptiest_Ir_site_before_it_was_emptied": {"neighbours_A": {"Ir": [2.72, 2.72, 2.72, 2.72, 2.72, 2.72, 2.72, 2.72, 2.72, 2.72, 2.72, 2.72]}, "next_atom_beyond_those_A": 3.84, "Voronoi_volume_A3": 14.2}, "nearest_atom_to_that_site_now_A": 1.36, "Cl_to_that_A": 1.36, "over_the_lowest_form_eV": {"r²SCAN": 0.0}}, {"form": "B", "Cl": {"neighbours_A": {"Ir": [2.32, 2.35, 2.37]}, "next_atom_beyond_those_A": 2.79, "Voronoi_volume_A3": 14.8, "from_the_nearest_Ir_site_A": 0.63, "Bader_charge_e": -0.32}, "emptiest_Ir_site_before_it_was_emptied": {"neighbours_A": {"Ir": [2.72, 2.72, 2.72, 2.72, 2.72, 2.72, 2.72, 2.72, 2.72, 2.72, 2.72, 2.72]}, "next_atom_beyond_those_A": 3.84, "Voronoi_volume_A3": 14.2}, "nearest_atom_to_that_site_now_A": 2.52, "Cl_to_that_A": 4.37, "over_the_lowest_form_eV": {"r²SCAN": 1.72}}], "lowest_form_over_the_lowest_state_of_Cl_here_eV": {"r²SCAN": 0.0, "PBEsol": 0.2, "RPBE": 0.0}, "main_hops": [{"hop": 1, "between_forms": ["A", "B"], "atoms_that_move_A": [["Ir", 2.63], ["Cl", 1.42]], "Cl_at_the_top": {"neighbours_A": {"Ir": [2.35, 2.39, 2.46, 2.46, 2.53]}, "next_atom_beyond_those_A": 3.03, "Voronoi_volume_A3": 16.0, "Bader_charge_e": -0.35}, "top_over_its_two_ends_eV": {"r²SCAN": [3.19, 1.47]}, "top_over_the_lowest_form_eV": {"r²SCAN": 3.19}}], "lowest_route_in_any_direction": {"hops_in_a_repeat": 6, "repeat_A": 2.72, "highest_hop": 1, "migration_barrier_eV": {"r²SCAN": 3.19, "PBEsol": 3.26, "RPBE": 2.98}}}, {"defect": "Cl as an interstitial, or on a site beside an interstitial Ir atom", "not_calculated": "The learned potential put this defect's forms, and any routes that it found, over 1 eV above another's."}], "at_the_interface": [{"defect": "Cl on a site", "searched": {"PET-MAD": {"starts": 48, "forms": 33}, "r²SCAN": {"forms": 5}}, "forms": [{"form": "A", "Cl": {"height_A": -0.84, "neighbours_A": {"Ir": [2.33, 2.37], "Ti": [2.33]}, "next_atom_beyond_those_A": 2.88, "Voronoi_volume_A3": 15.8, "from_the_nearest_Ir_site_A": 0.76, "Bader_charge_e": -0.5}, "over_the_lowest_form_eV": {"r²SCAN": 0.0}}, {"form": "B", "Cl": {"height_A": -0.83, "neighbours_A": {"Ir": [2.34, 2.42], "Ti": [2.35]}, "next_atom_beyond_those_A": 2.82, "Voronoi_volume_A3": 15.8, "from_the_nearest_Ir_site_A": 0.7, "Bader_charge_e": -0.49}, "over_the_lowest_form_eV": {"r²SCAN": 0.08}}, {"form": "C", "Cl": {"height_A": -0.95, "neighbours_A": {"Ir": [2.38, 2.45, 2.84, 2.9, 2.96], "Ti": [2.44], "N": [2.69]}, "next_atom_beyond_those_A": 3.04, "Voronoi_volume_A3": 15.7, "from_the_nearest_Ir_site_A": 0.54, "Bader_charge_e": -0.49}, "over_the_lowest_form_eV": {"r²SCAN": 0.09}}], "lowest_form_over_the_lowest_state_of_Cl_here_eV": {"r²SCAN": 0.29, "PBEsol": 0.19, "RPBE": 0.28}}, {"defect": "Cl in place of Ir, with one Ir vacancy", "searched": {"PET-MAD": {"starts": 320, "forms": 158, "paths": 320}, "r²SCAN": {"forms": 20, "paths": 8, "further_tops_looked_at": 11}}, "forms": [{"form": "A", "Cl": {"height_A": -0.85, "neighbours_A": {"Ir": [2.43, 2.52, 2.81], "Ti": [2.47, 2.47], "N": [2.72, 2.79]}, "next_atom_beyond_those_A": 3.31, "Voronoi_volume_A3": 17.5, "from_the_nearest_Ir_site_A": 1.3, "Bader_charge_e": -0.55}, "emptiest_Ir_site_before_it_was_emptied": {"height_A": -1.34, "neighbours_A": {"Ti": [2.57, 3.1], "Ir": [2.67, 2.67, 2.69, 2.69, 2.69, 2.69, 2.72, 2.72, 2.75], "N": [3.07, 3.23]}, "next_atom_beyond_those_A": 3.75, "Voronoi_volume_A3": 14.4}, "nearest_atom_to_that_site_now_A": 1.54, "Cl_to_that_A": 1.54, "over_the_lowest_form_eV": {"r²SCAN": 0.0}}, {"form": "B", "Cl": {"height_A": -1.13, "neighbours_A": {"Ir": [2.41, 2.5, 2.54], "N": [2.66], "Ti": [2.7]}, "next_atom_beyond_those_A": 3.13, "Voronoi_volume_A3": 18.9, "from_the_nearest_Ir_site_A": 1.31, "Bader_charge_e": -0.49}, "emptiest_Ir_site_before_it_was_emptied": {"height_A": -1.24, "neighbours_A": {"Ti": [2.62, 3.1], "Ir": [2.66, 2.67, 2.69, 2.7, 2.71, 2.72, 2.77, 2.77, 2.84], "N": [2.85, 3.28]}, "next_atom_beyond_those_A": 3.61, "Voronoi_volume_A3": 14.7}, "nearest_atom_to_that_site_now_A": 1.45, "Cl_to_that_A": 1.45, "over_the_lowest_form_eV": {"r²SCAN": 0.01}}, {"form": "C", "Cl": {"height_A": -0.94, "neighbours_A": {"Ti": [2.44, 2.87], "Ir": [2.5, 2.5, 2.65], "N": [2.75, 2.93]}, "next_atom_beyond_those_A": 3.28, "Voronoi_volume_A3": 18.4, "from_the_nearest_Ir_site_A": 1.27, "Bader_charge_e": -0.55}, "emptiest_Ir_site_before_it_was_emptied": {"height_A": -1.32, "neighbours_A": {"Ti": [2.57], "Ir": [2.68, 2.69, 2.69, 2.71, 2.71, 2.71, 2.72, 2.73, 2.73]}, "next_atom_beyond_those_A": 3.1, "Voronoi_volume_A3": 14.7}, "nearest_atom_to_that_site_now_A": 1.53, "Cl_to_that_A": 1.53, "over_the_lowest_form_eV": {"r²SCAN": 0.04}}, {"form": "D", "Cl": {"height_A": -0.89, "neighbours_A": {"Ti": [2.44, 2.49], "Ir": [2.48, 2.49, 2.75], "N": [2.74, 2.8]}, "next_atom_beyond_those_A": 3.32, "Voronoi_volume_A3": 17.3, "from_the_nearest_Ir_site_A": 1.29, "Bader_charge_e": -0.55}, "emptiest_Ir_site_before_it_was_emptied": {"height_A": -1.32, "neighbours_A": {"Ti": [2.57, 3.14], "Ir": [2.66, 2.66, 2.68, 2.69, 2.71, 2.72, 2.72, 2.72, 2.75], "N": [3.02, 3.3]}, "next_atom_beyond_those_A": 3.69, "Voronoi_volume_A3": 14.5}, "nearest_atom_to_that_site_now_A": 1.55, "Cl_to_that_A": 1.55, "over_the_lowest_form_eV": {"r²SCAN": 0.04}}, {"form": "E", "Cl": {"height_A": -1.02, "neighbours_A": {"Ir": [2.42, 2.51, 2.55], "N": [2.6], "Ti": [2.65, 2.66]}, "next_atom_beyond_those_A": 3.13, "Voronoi_volume_A3": 17.9, "from_the_nearest_Ir_site_A": 1.15, "Bader_charge_e": -0.52}, "emptiest_Ir_site_before_it_was_emptied": {"height_A": -1.24, "neighbours_A": {"Ti": [2.62, 3.1], "Ir": [2.66, 2.67, 2.69, 2.7, 2.71, 2.72, 2.77, 2.77, 2.84], "N": [2.85, 3.28]}, "next_atom_beyond_those_A": 3.61, "Voronoi_volume_A3": 14.7}, "nearest_atom_to_that_site_now_A": 1.59, "Cl_to_that_A": 1.59, "over_the_lowest_form_eV": {"r²SCAN": 0.39}}, {"form": "F", "Cl": {"height_A": -1.19, "neighbours_A": {"Ir": [2.36, 2.39, 2.53], "N": [2.62]}, "next_atom_beyond_those_A": 2.98, "Voronoi_volume_A3": 18.6, "from_the_nearest_Ir_site_A": 1.31, "Bader_charge_e": -0.46}, "emptiest_Ir_site_before_it_was_emptied": {"height_A": -1.32, "neighbours_A": {"Ti": [2.65, 2.83], "Ir": [2.65, 2.65, 2.68, 2.69, 2.71, 2.72, 2.73, 2.73, 2.74], "N": [3.05, 3.2]}, "next_atom_beyond_those_A": 3.81, "Voronoi_volume_A3": 14.3}, "nearest_atom_to_that_site_now_A": 1.44, "Cl_to_that_A": 1.44, "over_the_lowest_form_eV": {"r²SCAN": 1.1}}], "lowest_form_over_the_lowest_state_of_Cl_here_eV": {"r²SCAN": 0.0, "PBEsol": 0.0, "RPBE": 0.0}, "main_hops": [{"hop": 1, "between_forms": ["D", "F"], "atoms_that_move_A": [["Ir", 3.04], ["Cl", 1.15]], "Cl_at_the_top": {"height_A": -0.84, "neighbours_A": {"Ir": [2.26, 2.33], "Ti": [2.33]}, "next_atom_beyond_those_A": 2.82, "Voronoi_volume_A3": 16.2, "Bader_charge_e": -0.5}, "top_over_its_two_ends_eV": {"r²SCAN": [2.88, 1.82]}, "top_over_the_lowest_form_eV": {"r²SCAN": 2.92}}, {"hop": 2, "between_forms": ["C", "E"], "atoms_that_move_A": [["Ir", 3.12], ["Cl", 0.97]], "Cl_at_the_top": {"height_A": -0.78, "neighbours_A": {"Ir": [2.2, 2.39], "Ti": [2.45, 2.51], "N": [2.57]}, "next_atom_beyond_those_A": 2.84, "Voronoi_volume_A3": 15.5, "Bader_charge_e": -0.52}, "top_over_its_two_ends_eV": {"r²SCAN": [2.91, 2.56]}, "top_over_the_lowest_form_eV": {"r²SCAN": 2.95}}], "lowest_route_along_[-101]": {"hops_in_a_repeat": 11, "repeat_A": {"[-101]": 2.72, "[1-21]": 9.42}, "highest_hop": 2, "migration_barrier_eV": {"r²SCAN": 2.95, "PBEsol": 3.1, "RPBE": 2.77}}, "lowest_route_along_[1-21]": {"hops_in_a_repeat": 11, "repeat_A": {"[-101]": 2.72, "[1-21]": 9.42}, "highest_hop": 2, "migration_barrier_eV": {"r²SCAN": 2.95, "PBEsol": 3.1, "RPBE": 2.77}}}, {"defect": "Cl as an interstitial, or on a site beside an interstitial Ir atom", "searched": {"PET-MAD": {"starts": 330, "forms": 173, "paths": 1239}, "r²SCAN": {"forms": 43, "paths": 18, "further_tops_looked_at": 25}}, "forms": [{"form": "A", "Cl": {"height_A": -0.29, "neighbours_A": {"Ir": [2.17, 2.17, 2.18], "Ti": [2.21], "N": [2.41]}, "next_atom_beyond_those_A": 2.8, "Voronoi_volume_A3": 11.9, "from_the_nearest_Ir_site_A": 1.67, "Bader_charge_e": -0.5}, "over_the_lowest_form_eV": {"r²SCAN": 0.0}}, {"form": "B", "Cl": {"height_A": -0.37, "neighbours_A": {"Ir": [2.14, 2.16, 2.17], "Ti": [2.21, 2.7], "N": [2.55, 2.58]}, "next_atom_beyond_those_A": 3.23, "Voronoi_volume_A3": 11.9, "from_the_nearest_Ir_site_A": 1.64, "Bader_charge_e": -0.52}, "over_the_lowest_form_eV": {"r²SCAN": 0.33}}, {"form": "C", "Cl": {"height_A": -0.13, "neighbours_A": {"Ir": [2.15, 2.19, 2.28], "Ti": [2.2, 2.46], "N": [2.45, 2.48]}, "next_atom_beyond_those_A": 3.25, "Voronoi_volume_A3": 11.4, "from_the_nearest_Ir_site_A": 1.72, "Bader_charge_e": -0.56}, "over_the_lowest_form_eV": {"r²SCAN": 0.58}}], "lowest_form_over_the_lowest_state_of_Cl_here_eV": {"r²SCAN": 2.33, "PBEsol": 2.09, "RPBE": 2.14}, "main_hops": [{"hop": 1, "between_forms": ["B", "one that isn't listed"], "atoms_that_move_A": [["Cl", 2.57], ["N", 0.92]], "Cl_at_the_top": {"height_A": -0.03, "neighbours_A": {"N": [2.14], "Ir": [2.14, 2.24, 2.34], "Ti": [2.31]}, "next_atom_beyond_those_A": 2.62, "Voronoi_volume_A3": 11.7, "Bader_charge_e": -0.53}, "top_over_the_lowest_form_eV": {"r²SCAN": 1.55}}, {"hop": 2, "between_forms": ["C", "B"], "atoms_that_move_A": [["Cl", 1.99]], "Cl_at_the_top": {"height_A": -0.34, "neighbours_A": {"Ir": [2.09, 2.1], "Ti": [2.12]}, "next_atom_beyond_those_A": 2.56, "Voronoi_volume_A3": 12.1, "Bader_charge_e": -0.49}, "top_over_its_two_ends_eV": {"r²SCAN": [1.05, 1.3]}, "top_over_the_lowest_form_eV": {"r²SCAN": 1.63}}], "lowest_route_along_[-101]": {"hops_in_a_repeat": 6, "repeat_A": {"[-101]": 2.72, "[1-21]": 9.42}, "highest_hop": 2, "migration_barrier_eV": {"r²SCAN": 1.63, "PBEsol": 1.6, "RPBE": 1.53}}, "lowest_route_along_[1-21]": {"hops_in_a_repeat": 6, "repeat_A": {"[-101]": 2.72, "[1-21]": 9.42}, "highest_hop": 2, "migration_barrier_eV": {"r²SCAN": 1.63, "PBEsol": 1.6, "RPBE": 1.53}}}], "result": {"in the perfect crystal": {"carried_in_r²SCAN_by": "Cl in place of Ir, with one Ir vacancy", "activation_energy_eV": {"r²SCAN": 3.19, "PBEsol": 3.47, "RPBE": 2.98}}, "along [-101]": {"carried_in_r²SCAN_by": "Cl in place of Ir, with one Ir vacancy", "activation_energy_eV": {"r²SCAN": 2.95, "PBEsol": 3.1, "RPBE": 2.77}}, "along [1-21]": {"carried_in_r²SCAN_by": "Cl in place of Ir, with one Ir vacancy", "activation_energy_eV": {"r²SCAN": 2.95, "PBEsol": 3.1, "RPBE": 2.77}}, "segregation_energy_eV_negative_if_bound": {"r²SCAN": -2.45, "PBEsol": -2.45, "RPBE": -2.42}, "easiest_top_over_the_lowest_state_in_the_perfect_crystal_eV": {"r²SCAN": 0.49, "PBEsol": 0.65, "RPBE": 0.34}, "easiest_direction_less_the_perfect_crystal_eV": {"r²SCAN": -0.24, "PBEsol": -0.37, "RPBE": -0.21}, "agreement": "The methods agree on the sign. In r²SCAN, PBEsol and RPBE the activation energy is lower along the interface. They span 0.16 eV, or 43% of the largest.", "with_the_segregation_energy_counted": {"about": "That difference plus the segregation energy is the change in the activation energy of the flux of Cl, while it's dilute and in equilibrium with the perfect crystal. A strongly bound one soon fills its sites, and then gains less.", "easiest_direction_less_the_perfect_crystal_eV": {"r²SCAN": -2.7, "PBEsol": -2.82, "RPBE": -2.64}, "agreement": "The methods agree on the sign. In r²SCAN, PBEsol and RPBE that flux has a lower activation energy along the interface. They span 0.18 eV, or 6% of the largest."}, "log10_rates": {"about": "The common logarithm of (kT/h) exp(−E/kT), per second, with that activation energy as E. The prefactor is assumed, and entropies and correlation are left out, so it may be off by a few powers of ten.", "at_100_C": {"easiest direction": {"r²SCAN": -27.0, "PBEsol": -29.0, "RPBE": -24.5, "spread": 4.5}, "perfect crystal": {"r²SCAN": -30.2, "PBEsol": -34.0, "RPBE": -27.4, "spread": 6.6}}, "at_400_C": {"easiest direction": {"r²SCAN": -8.9, "PBEsol": -10.1, "RPBE": -7.6, "spread": 2.5}, "perfect crystal": {"r²SCAN": -10.7, "PBEsol": -12.8, "RPBE": -9.2, "spread": 3.6}}}}, "structures": {"of": "Cl in place of Ir, with one Ir vacancy, at the interface, relaxed in r²SCAN", "cell_A": [[-2.7187, 9.4178, 0.0], [-10.8748, 0.0, 0.0], [0.2571, 1.3973, 22.3014]], "interface_at_z_A": 11.15, "symbols": "Ti N Ti N Ti N Ti N Ti N Ti N Ti N Ti N Ti N Ti N Ti N Ir Ir Ir Ir Ir Ir Ir Ir Ir Ir Ir Ir Ir Ir Ir Ir N N N N N N N N N N N Ti Ti Ti Ti Ti Ti Ti Ti Ti Ti Ti Ti N Ti N Ti N Ti N Ti N Ti N Ti N Ti N Ti N Ti N Ti N Ti N Ti N Ti N Ti N Ti N Ti N Ti N Ti N Ti N Ti N Ti N Ir Ir Ir Ir Ir Ir Ir Ir Ir Ir Ir Ir Ir Ir Ir Ir Ir Ir Ir Ir Ir Ir Ir Ir Ir Ir Ir Ir Ir Ir Ir Ir Ir Ir Ir Ir Ir Ir Ir Ir Ir Ir Ir Ir Ir Ir Ir Ir Ir Ir Ir Ir Ir Ir Ir Ir Ir Ir Ir Ir Ir Ir Ir Ir Ir Ir Ir Ir Ir Ir Ir Ir Ir Ir Ir Ir Ir Ir Cl", "lowest_form_A": [[8.0, -3.96, 18.77], [10.11, -4.37, 18.76], [10.46, -2.0, 18.84], [1.76, -2.56, 18.61], [9.67, -6.52, 18.77], [11.78, -6.96, 18.81], [12.21, -4.51, 18.84], [3.54, -5.06, 18.79], [3.95, -3.01, 18.84], [5.96, -3.45, 18.52], [8.66, 0.41, 18.85], [10.9, -0.01, 18.61], [3.19, -7.45, 18.81], [5.22, -7.68, 18.72], [5.65, -5.52, 18.77], [7.66, -6.02, 18.47], [2.19, -0.53, 18.81], [4.23, -0.82, 18.7], [7.31, -8.08, 18.77], [6.63, 0.84, 18.51], [6.28, -1.28, 18.84], [8.4, -1.81, 18.75], [5.64, -7.23, 20.87], [4.22, -4.86, 20.9], [2.88, -2.5, 21.18], [1.54, -0.16, 21.24], [8.39, -7.2, 21.12], [6.99, -4.83, 21.12], [5.62, -2.49, 21.13], [4.29, -0.17, 20.91], [11.13, -7.21, 20.89], [9.7, -4.83, 20.84], [8.35, -2.45, 20.89], [7.03, -0.14, 21.14], [2.91, -7.22, 21.27], [12.44, -4.86, 21.28], [11.09, -2.5, 21.24], [9.74, -0.16, 21.19], [3.82, -3.01, 12.35], [6.29, -1.26, 12.29], [5.53, -5.54, 12.35], [8.07, -3.88, 12.55], [10.52, -2.17, 12.54], [7.22, -8.09, 12.31], [9.76, -6.41, 12.56], [12.2, -4.7, 12.6], [8.73, 0.47, 12.55], [3.03, -7.21, 12.57], [2.06, -0.43, 12.33], [1.62, -2.56, 12.31], [4.16, -0.79, 12.2], [3.39, -5.14, 12.27], [5.93, -3.46, 12.28], [8.45, -1.84, 12.32], [5.11, -7.64, 12.27], [7.7, -6.0, 12.3], [10.14, -4.32, 12.12], [6.75, 0.83, 12.29], [11.85, -6.75, 12.17], [10.83, 0.13, 12.12], [3.82, -2.97, 14.42], [5.92, -3.42, 14.42], [6.3, -1.29, 14.4], [8.4, -1.73, 14.46], [5.51, -5.54, 14.48], [7.65, -6.0, 14.43], [8.05, -3.89, 14.48], [10.14, -4.29, 14.58], [10.49, -2.14, 14.51], [1.72, -2.57, 14.47], [7.25, -8.13, 14.43], [6.66, 0.86, 14.44], [9.81, -6.45, 14.49], [11.85, -6.85, 14.58], [12.24, -4.68, 14.54], [3.45, -5.12, 14.52], [8.8, 0.46, 14.48], [10.87, 0.01, 14.44], [3.07, -7.3, 14.53], [5.16, -7.7, 14.45], [2.06, -0.44, 14.45], [4.18, -0.84, 14.38], [5.92, -3.38, 16.56], [8.05, -3.86, 16.62], [8.39, -1.75, 16.61], [10.5, -2.15, 16.67], [7.66, -6.02, 16.54], [9.77, -6.43, 16.64], [10.14, -4.28, 16.69], [12.24, -4.73, 16.72], [1.76, -2.53, 16.61], [3.84, -2.98, 16.59], [6.67, 0.78, 16.57], [8.76, 0.4, 16.66], [11.87, -6.85, 16.74], [3.08, -7.27, 16.7], [3.46, -5.15, 16.68], [5.55, -5.57, 16.58], [10.86, -0.02, 16.63], [2.11, -0.42, 16.6], [5.19, -7.72, 16.58], [7.28, -8.14, 16.56], [4.22, -0.83, 16.55], [6.3, -1.29, 16.58], [3.98, -0.02, 0.94], [5.34, -7.08, 0.97], [3.99, -4.72, 1.04], [2.65, -2.34, 1.09], [6.73, 0.03, 1.02], [8.09, -7.05, 1.0], [6.73, -4.71, 1.01], [5.35, -2.36, 1.02], [9.44, -0.0, 1.1], [10.79, -7.07, 1.05], [9.43, -4.71, 1.02], [8.09, -2.34, 1.04], [1.3, 0.02, 1.12], [2.66, -7.06, 1.14], [12.18, -4.72, 1.15], [10.81, -2.37, 1.13], [5.36, -0.79, 3.22], [6.73, -7.86, 3.24], [5.38, -5.5, 3.24], [4.03, -3.14, 3.27], [8.06, -0.79, 3.26], [9.43, -7.86, 3.26], [8.07, -5.5, 3.24], [6.72, -3.14, 3.22], [10.82, -0.79, 3.29], [12.16, -7.86, 3.27], [10.79, -5.5, 3.27], [9.43, -3.15, 3.26], [2.67, -0.78, 3.28], [4.04, -7.86, 3.33], [2.68, -5.49, 3.32], [1.32, -3.14, 3.3], [6.71, -1.57, 5.49], [8.07, -8.65, 5.51], [6.72, -6.3, 5.49], [5.37, -3.93, 5.52], [9.46, -1.59, 5.45], [10.8, -8.65, 5.45], [9.43, -6.3, 5.46], [8.07, -3.94, 5.45], [1.32, -1.57, 5.52], [2.67, -8.64, 5.49], [12.18, -6.29, 5.46], [10.82, -3.94, 5.45], [4.02, -1.58, 5.54], [5.4, -8.65, 5.55], [4.04, -6.28, 5.54], [2.68, -3.92, 5.54], [8.09, -2.35, 7.64], [6.75, -0.03, 7.75], [8.09, -7.1, 7.7], [6.73, -4.74, 7.69], [10.82, -2.37, 7.66], [9.46, -0.03, 7.61], [10.82, -7.11, 7.63], [9.46, -4.72, 7.6], [2.67, -2.32, 7.84], [1.29, -0.03, 7.77], [2.68, -7.09, 7.66], [12.18, -4.73, 7.65], [5.38, -2.35, 7.8], [4.04, -0.02, 7.82], [5.42, -7.09, 7.83], [4.05, -4.7, 7.8], [9.45, -3.25, 9.79], [9.51, -7.84, 9.82], [8.16, -5.52, 9.87], [12.12, -3.22, 9.84], [12.2, -7.81, 9.84], [10.84, -5.53, 9.86], [3.98, -3.1, 10.25], [2.26, -0.84, 10.27], [3.96, -7.86, 9.89], [2.6, -5.54, 9.88], [6.78, -3.25, 9.85], [5.88, -0.86, 10.26], [6.81, -8.0, 10.17], [5.39, -5.56, 10.2], [9.49, -0.87, 10.3]], "top_of_the_easiest_route_A": [[8.0, -3.96, 18.77], [10.11, -4.37, 18.76], [10.46, -2.0, 18.84], [1.76, -2.56, 18.61], [9.67, -6.52, 18.77], [11.78, -6.96, 18.81], [12.21, -4.51, 18.84], [3.54, -5.06, 18.79], [3.95, -3.01, 18.84], [5.96, -3.45, 18.52], [8.66, 0.41, 18.85], [10.9, -0.01, 18.61], [3.19, -7.45, 18.81], [5.22, -7.68, 18.72], [5.65, -5.52, 18.77], [7.66, -6.02, 18.47], [2.19, -0.53, 18.81], [4.23, -0.82, 18.7], [7.31, -8.08, 18.77], [6.63, 0.84, 18.51], [6.28, -1.28, 18.84], [8.4, -1.81, 18.75], [5.64, -7.23, 20.87], [4.22, -4.86, 20.9], [2.88, -2.5, 21.18], [1.54, -0.16, 21.24], [8.39, -7.2, 21.12], [6.99, -4.83, 21.12], [5.62, -2.49, 21.13], [4.29, -0.17, 20.91], [11.13, -7.21, 20.89], [9.7, -4.83, 20.84], [8.35, -2.45, 20.89], [7.03, -0.14, 21.14], [2.91, -7.22, 21.27], [12.44, -4.86, 21.28], [11.09, -2.5, 21.24], [9.74, -0.16, 21.19], [3.86, -2.98, 12.34], [6.34, -1.32, 12.46], [5.55, -5.53, 12.38], [8.11, -3.83, 12.54], [10.49, -2.18, 12.57], [7.3, -8.12, 12.32], [9.8, -6.48, 12.5], [12.24, -4.69, 12.6], [8.88, 0.5, 12.63], [3.06, -7.2, 12.58], [2.13, -0.45, 12.34], [1.71, -2.54, 12.29], [4.29, -0.79, 12.09], [3.4, -5.14, 12.29], [5.96, -3.38, 12.27], [8.53, -1.91, 11.98], [5.08, -7.68, 12.36], [7.72, -6.08, 12.26], [10.18, -4.29, 12.14], [6.8, 0.81, 12.39], [11.9, -6.74, 12.18], [10.8, 0.14, 12.26], [3.85, -2.95, 14.44], [5.96, -3.43, 14.43], [6.35, -1.32, 14.44], [8.43, -1.72, 14.57], [5.54, -5.52, 14.45], [7.68, -6.0, 14.42], [8.07, -3.89, 14.46], [10.15, -4.3, 14.57], [10.51, -2.1, 14.5], [1.74, -2.56, 14.47], [7.3, -8.16, 14.42], [6.69, 0.84, 14.45], [9.84, -6.41, 14.48], [11.87, -6.84, 14.6], [12.26, -4.66, 14.55], [3.47, -5.11, 14.52], [8.8, 0.41, 14.52], [10.9, -0.0, 14.49], [3.07, -7.28, 14.57], [5.19, -7.7, 14.47], [2.12, -0.46, 14.46], [4.22, -0.85, 14.4], [5.93, -3.38, 16.57], [8.06, -3.86, 16.63], [8.42, -1.76, 16.67], [10.5, -2.16, 16.68], [7.66, -6.03, 16.53], [9.78, -6.44, 16.62], [10.15, -4.28, 16.69], [12.25, -4.73, 16.72], [1.78, -2.53, 16.61], [3.86, -2.98, 16.6], [6.68, 0.8, 16.57], [8.78, 0.4, 16.68], [11.87, -6.85, 16.74], [3.09, -7.26, 16.7], [3.47, -5.15, 16.68], [5.56, -5.57, 16.58], [10.87, -0.01, 16.63], [2.13, -0.42, 16.61], [5.21, -7.72, 16.57], [7.29, -8.14, 16.57], [4.23, -0.82, 16.58], [6.31, -1.3, 16.62], [3.96, -0.02, 0.93], [5.31, -7.07, 0.95], [3.96, -4.72, 1.04], [2.63, -2.34, 1.1], [6.71, 0.03, 1.01], [8.07, -7.05, 0.99], [6.71, -4.71, 1.0], [5.33, -2.36, 1.01], [9.42, 0.0, 1.09], [10.77, -7.07, 1.04], [9.4, -4.7, 1.01], [8.07, -2.34, 1.04], [1.27, 0.02, 1.12], [2.65, -7.05, 1.14], [12.16, -4.72, 1.14], [10.8, -2.37, 1.13], [5.33, -0.78, 3.2], [6.69, -7.86, 3.2], [5.34, -5.5, 3.24], [3.99, -3.13, 3.28], [8.04, -0.79, 3.25], [9.4, -7.85, 3.23], [8.04, -5.49, 3.22], [6.68, -3.14, 3.2], [10.79, -0.79, 3.28], [12.13, -7.85, 3.26], [10.75, -5.51, 3.26], [9.39, -3.15, 3.26], [2.64, -0.78, 3.28], [4.0, -7.85, 3.33], [2.63, -5.49, 3.32], [1.28, -3.14, 3.31], [6.67, -1.59, 5.44], [8.02, -8.64, 5.43], [6.68, -6.31, 5.48], [5.33, -3.94, 5.5], [9.41, -1.59, 5.44], [10.77, -8.65, 5.43], [9.39, -6.3, 5.45], [8.03, -3.94, 5.44], [1.27, -1.57, 5.52], [2.63, -8.64, 5.48], [12.13, -6.29, 5.47], [10.78, -3.94, 5.45], [3.98, -1.57, 5.54], [5.35, -8.64, 5.54], [3.99, -6.27, 5.53], [2.63, -3.92, 5.54], [8.01, -2.36, 7.64], [6.69, -0.03, 7.53], [8.05, -7.09, 7.67], [6.69, -4.75, 7.65], [10.73, -2.37, 7.65], [9.39, -0.02, 7.62], [10.75, -7.1, 7.65], [9.4, -4.75, 7.62], [2.65, -2.34, 7.84], [1.25, -0.02, 7.72], [2.61, -7.07, 7.65], [12.12, -4.72, 7.66], [5.34, -2.38, 7.78], [4.0, -0.03, 7.81], [5.35, -7.07, 7.85], [4.0, -4.7, 7.83], [9.38, -3.18, 9.8], [8.05, -5.51, 9.86], [12.01, -3.19, 9.89], [10.66, -0.83, 9.85], [12.12, -7.83, 9.84], [10.74, -5.49, 9.84], [3.93, -3.07, 10.22], [2.42, -0.81, 10.18], [3.84, -7.9, 9.9], [2.5, -5.55, 9.88], [6.72, -3.24, 9.83], [5.88, 0.7, 9.76], [6.42, -7.77, 10.21], [5.23, -5.47, 10.26], [7.83, -0.13, 10.37]]}, "run_times": ["search for forms and paths on the learned potential PET-MAD, 32 runs (107 to 185 atoms): 2 to 5,803 s each on 8 vCPUs (AMD EPYC, AMD EPYC 9755, Intel Xeon).", "search for forms and paths on the learned potential PET-MAD, 2 runs (183 to 185 atoms): 6,641 to 9,206 s each on 16 vCPUs (AMD EPYC, Intel Xeon).", "force constants on the learned potential PET-MAD, from which DFT's optimiser starts, 31 runs (183 to 185 atoms): 56 to 553 s each on 8 vCPUs (AMD EPYC, AMD EPYC 9755, Intel Xeon).", "r²SCAN relaxations of forms, paths and saddles in the DFT code, 36 runs (183 to 185 atoms): 16 to 597 s each on one H100.", "r²SCAN single point, with a search for lower electronic states, in the DFT code, 20 runs (107 to 185 atoms): 40 to 68 s each on one H100.", "PBEsol stresses of the perfect crystal, for its lattice, in the DFT code (1 atoms): 5 s on 16 vCPUs (AMD EPYC).", "PBEsol single point, with a search for lower electronic states, in the DFT code, 9 runs (107 to 185 atoms): 21 to 39 s each on one H100.", "RPBE stresses of the perfect crystal, for its lattice, in the DFT code (1 atoms): 5 s on 16 vCPUs (AMD EPYC).", "RPBE single point, with a search for lower electronic states, in the DFT code, 9 runs (107 to 185 atoms): 27 to 47 s each on one H100.", "r²SCAN single point, with a search for lower electronic states, in the DFT code, 2 runs (108 to 184 atoms): 49 to 58 s each on one H200.", "PBEsol single point, with a search for lower electronic states, in the DFT code, 2 runs (108 to 184 atoms): 20 to 29 s each on one H200.", "RPBE single point, with a search for lower electronic states, in the DFT code, 2 runs (108 to 184 atoms): 27 to 30 s each on one H200.", "r²SCAN relaxations of forms, paths and saddles in the DFT code, 6 runs (107 to 108 atoms): 305 to 2,623 s each on 8 vCPUs (AMD EPYC, Intel Xeon).", "PBEsol single point, with a search for lower electronic states, in the DFT code (107 atoms): 98 s on 16 vCPUs (AMD EPYC).", "RPBE single point, with a search for lower electronic states, in the DFT code (107 atoms): 195 s on 16 vCPUs (Intel Xeon 6975P-C)."]}